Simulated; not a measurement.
{"formula": "Ba6AsTe2Cl3", "space_group": "C2/m", "property": "orbital make-up of the electronic states", "method": {"name": "r²SCAN+rVV10, with Löwdin's projections of the states", "program": "our DFT code", "known_error": "In our tests on 61 crystals, our DFT code and VASP agreed within 0.05 eV on a centre and 1 point on a share nine times in ten, but another choice of orbitals often changes a share by 10 to 60% of itself, and typically moves a centre by 0.1 eV, or by 0.3 for an early metal's d and 0.7 for a metal's p."}, "notes": ["Our DFT code projects the states on free atoms' orbitals, made orthogonal by Löwdin's method, and our own script averages over energy, so counts and shares are approximate.", "A shell's centre is the mean energy of the middle 80% of its filled states, over all its element's atoms, and its marks are the means around their 10% and 90% points. Its count includes its share of the bonds, so a formally empty shell has one too.", "Energies are from the Fermi level, and states are counted down to −17 eV. A shell may have gaps between its marks, so its centre is a mean and needn't be a level. Weight in a distant band can pull a mark far out, and the centre too.", "Densities of states are of both spins, and are converged to about 5%, except beside narrow peaks and in dips. Those at the Fermi level are averaged over about 0.1 eV, so beside a steep edge they take in its tail.", "The rest of the states lies in shells that aren't named, such as most elements' outer s, or in no orbital, as between the atoms. Most metals' empty p shells aren't projected on, so their neighbours' counts and shares take in part of that weight.", "The empty d shell of Ba is projected on for the shares, and not for the counts.", "The d shell of Ba is wide enough to take in part of the neighbours' states, so its weight at the Fermi level can be too high.", "These states are calculated without spin–orbit coupling, which would split Ba 5p and Te 5p."], "values": {"filled_shells": {"Ba 5p": {"electrons_per_atom": 5.9, "centre_eV": -14.88, "lower_mark_eV": -15.2, "upper_mark_eV": -14.5}, "As 4s": {"electrons_per_atom": 1.8, "centre_eV": -10.16, "lower_mark_eV": -11.5, "upper_mark_eV": -10.1}, "As 4p": {"electrons_per_atom": 5.0, "centre_eV": -2.23, "lower_mark_eV": -2.9, "upper_mark_eV": -2.1}, "Te 5s": {"electrons_per_atom": 1.8, "centre_eV": -11.76, "lower_mark_eV": -13.4, "upper_mark_eV": -11.7}, "Te 5p": {"electrons_per_atom": 5.4, "centre_eV": -3.56, "lower_mark_eV": -3.9, "upper_mark_eV": -3.2}, "Cl 3p": {"electrons_per_atom": 5.8, "centre_eV": -6.56, "lower_mark_eV": -6.7, "upper_mark_eV": -6.4}}, "states_at_the_fermi_level_per_eV_per_atom": 0.36, "mean_states_per_eV_per_atom_in_ranges_from_the_fermi_level": {"−1.5 to 0 eV": 0.11, "−0.3 to 0 eV": 0.31, "0 to 0.3 eV": 0.44, "0 to 1.5 eV": 0.67}, "shares_at_the_fermi_level_percent": {"Ba 5d": 89, "Cl 3p": 2, "Te 5p": 2, "As 4p": 1, "the rest": 6}, "states_at_the_fermi_level_per_eV_per_atom_of_its_element": {"Ba 5d": 0.65, "As 4s": 0.001, "As 4p": 0.052, "Te 5s": 0.001, "Te 5p": 0.034, "Cl 3p": 0.024}}, "structure": {"cell": {"a": 8.303, "b": 14.362, "c": 7.822, "beta": 110.72}, "sites": [["Ba", "4i", 0.2315, 0, 0.7477], ["Ba", "8j", 0.2426, 0.1581, 0.2534], ["As", "2a", 0, 0, 0], ["Te", "4g", 0, 0.3334, 0], ["Cl", "2d", 0, 0.5, 0.5], ["Cl", "4h", 0, 0.17, 0.5]], "relaxed_in": "r²SCAN+rVV10", "starting_structure": "a calculated one from the Alexandria database"}, "ground_state": {"method": "r²SCAN+rVV10", "program": "our DFT code", "energy_above_hull_meV_per_atom": 18, "magnetic_order": "none"}, "notes_on_the_results": {"notes": ["Within 1.5 eV of the Fermi level the density of states, per eV and atom and averaged over about 0.1 eV, is highest (1.17) at the upper end of that range. Unaveraged, it is under 0.002, as in a gap or a very light band, from about −2.08 to −0.78 eV."]}, "run_times": {"this_property": ["Our DFT code, r²SCAN+rVV10 single point with density of states, 2 runs (12 atoms, 5×5×5 k-mesh, 900-point k-mesh for the density of states): 91 to 95 s each on 16 vCPUs (Intel Xeon).", "Of these, the runs added for the analysis of the shells (methods run: r²SCAN+rVV10) used 24 vCPU-minutes.", "Of these, the runs added for the analysis of the Fermi level (methods run: r²SCAN+rVV10) used 25 vCPU-minutes.", "A calculation may also rest on runs that weren't added for it."]}}